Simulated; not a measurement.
{"formula": "Ti12MoSn3", "space_group": "Pmmm", "property": "Mössbauer parameters", "of": {"nucleus": "119Sn"}, "method": {"name": "r²SCAN", "program": "dft", "known_error": "In our tests its isomer shifts missed 27 measured ones by 0.12 mm/s on average, and its splittings were typically a quarter off, and too large for tin(II)."}, "notes": ["The parameters are for atoms at rest. Velocities are for the γ ray of 23.87 keV. The splitting has the sign of eQVzz, for the excited level's tabulated quadrupole moment Q of −132 mb (Stone, IAEA, INDC(NDS)-0833, 2021). A site's number counts its element's sites in the structure's order.", "The hyperfine field rests on the calculated magnetic order, leaves out its orbital and dipolar parts, and isn't given as a value. At Sb in Pd₂MnSb it was 15% too large (Phys. Rev. C 13, OSTI 7362589).", "The isomer shift is against CaSnO₃ or SnO₂, from the density at the nucleus by a straight line that is fitted to the measured shifts of 27 sites. How well it ranks similar crystals hasn't been tested.", "Spin–orbit coupling is left out, which can move the gradients at and beside Sn. In our tests it moved some heavy elements' by next to nothing, and Bi's in Bi₂Se₃ by over half.", "The gradients are those of the magnetic state, whose order, uneven filling of the orbitals or slight distortion can give a site a gradient or an asymmetry that the structure's symmetry forbids.", "The remaining notes are on the crystal's structure and ground state.", "r²SCAN can give a metal moments that are too large, or that the real one lacks, and can choose the wrong order."], "caution": "The crystal's structure or ground state is in some doubt; see the notes after the results.", "values": {"sites": {"Sn1": {"isomer_shift_mm_per_s": 1.51, "quadrupole_splitting_mm_per_s": -0.33, "Vzz_1e21_V_per_m2": 3.81, "asymmetry": 0.6, "Vzz_axis": "along c", "contact_hyperfine_field_T": null}, "Sn2": {"isomer_shift_mm_per_s": 1.54, "quadrupole_splitting_mm_per_s": 0.29, "Vzz_1e21_V_per_m2": -3.44, "asymmetry": 0.36, "Vzz_axis": "along c", "contact_hyperfine_field_T": null}}, "mean_isomer_shift_mm_per_s": 1.53}, "structure": {"cell": {"a": 5.264, "b": 5.258, "c": 10.247}, "sites": [["Ti", "2m", 0, 0.255, 0], ["Ti", "2n", 0, 0.2501, 0.5], ["Ti", "2s", 0.5, 0, 0.1214], ["Ti", "2s", 0.5, 0, 0.3765], ["Ti", "4x", 0.2514, 0.5, 0.2322], ["Mo", "1f", 0.5, 0.5, 0], ["Sn", "1h", 0.5, 0.5, 0.5], ["Sn", "2q", 0, 0, 0.2506]], "relaxed_in": "r²SCAN", "starting_structure": "a calculated one from the Alexandria database"}, "ground_state": {"method": "r²SCAN", "program": "dft", "energy_above_hull_meV_per_atom": 27, "magnetic_order": "antiferromagnetic", "kind_of_order_is_decided_in_this_method": false}, "notes_on_the_results": {"notes": ["At Sn1 the calculation gives a contact hyperfine field of zero.", "At Sn2 the calculation gives a contact hyperfine field of size 23.2 T.", "By Löwdin's projections, Sn1's valence shell holds 1.38 s and 3.51 p electrons, of which the p orbital along the axis of Vzz holds 1.17 electrons, and the two across it 1.17 each on average; Sn2's valence shell holds 1.37 s and 3.50 p electrons, of which the p orbital along the axis of Vzz holds 1.18 electrons, and the two across it 1.16 each on average. These counts move charge from anions to cations, so they compare only between sites with like neighbours, and to about 0.03 electron. In our tests an imbalance of under 0.2 electron followed the gradient poorly. In a few test crystals an s electron was worth about +3.6 mm/s of shift, and a p electron −0.4.", "The remaining notes are on the crystal's structure and ground state.", "The magnetic order is undecided, since the lowest states are too close to rank with confidence."]}, "run_times": {"this_property": ["r²SCAN single point with electric field gradients, 2 runs (32 atoms, spin-polarised): 97 s (98 k-points) and 1.8 min (196 k-points) on 16 vCPUs (AMD EPYC).", "r²SCAN single point (32 atoms, 160 k-points, spin-polarised): 2.3 min on 16 vCPUs (AMD EPYC).", "Together these used 91 vCPU-minutes."]}}